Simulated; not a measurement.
{"formula": "Bi2O2BrCl", "space_group": "P4mm", "property": "spin–orbit splittings at the band edges", "method": {"name": "r²SCAN with spin–orbit coupling", "program": "dft", "known_error": "In our tests on 11 semiconductors with no atom heavier than tellurium, r²SCAN's split-off energies were typically 5% under the measured ones (in Carrier and Wei, arXiv:cond-mat/0403409), while its gaps are usually too narrow, and its spin splittings have had only one test against measurement (Sakano et al., arXiv:1205.3005)."}, "notes": ["The bands, and so the gap, were made self-consistent with spin–orbit coupling, with no atom moved.", "Coordinates of k are in the reciprocal axes of the conventional cell.", "The remaining notes are on the crystal's structure and ground state.", "Without spin–orbit coupling, a wide gap in r²SCAN+rVV10 of an oxide of Bi is typically within about 10% of the measured edge of absorption.", "With spin–orbit coupling a gap in r²SCAN+rVV10 is usually too narrow, so it needn't be nearer the real one than the gap without."], "values": {"r²SCAN_gap_without_the_coupling_eV": 2.76, "r²SCAN_gap_with_the_coupling_eV": 2.38, "valence_top_at": "near k = (0.41, 0, 0.47)", "conduction_bottom_at": "near k = (0.01, 0, 0.5)", "valence_spin_splitting_meV": 28, "conduction_spin_splitting_meV": 10, "conduction_spin_splitting_coefficient_α_eV_Å": 0.28}, "structure": {"cell": {"a": 3.902, "c": 7.766}, "sites": [["Bi", "1a", 0, 0, 0], ["Bi", "1b", 0.5, 0.5, 0.3218], ["O", "2c", 0.5, 0, 0.1616], ["Br", "1a", 0, 0, 0.5224], ["Cl", "1b", 0.5, 0.5, 0.8298]], "relaxed_in": "r²SCAN+rVV10", "starting_structure": "a calculated one from the Materials Project"}, "ground_state": {"method": "r²SCAN+rVV10", "program": "dft", "energy_above_hull_meV_per_atom": 2, "magnetic_order": "none"}, "notes_on_the_results": {"notes": ["Without the coupling, neither edge is a threefold level that lies clear of the other bands, so no split-off energy is given.", "Spins at the valence edge: the band's two branches lie 28 meV apart. The edge lies 0.145 Å⁻¹ from R, where time reversal makes them meet, and 38 meV higher than the band there. That is more than the splitting, so the edge has been moved by something else, and no linear coefficient describes it. Close to R the band's branches part by 2αk, with α of 0.14 eV Å along [1 0 0], 0.12 along [0 1 0], and next to nothing at right angles to both, which doesn't count as the edge's.", "Spins at the conduction edge: the band's two branches lie 9.6 meV apart. The edge lies 0.017 Å⁻¹ from Z, where time reversal makes them meet, and 1.9 meV lower than the band there. Near Z they part by 2αk, with a linear coefficient α of 0.28 eV Å across [0 0 1] and next to nothing along it. The spins circle round the point at right angles to k, in Rashba's pattern. Their component along any one axis makes up at most 50% of their squared length, with each direction of k weighted by its splitting squared. Rashba's pattern makes up 100% of the spins' squared length, with the same weights."]}, "run_times": {"this_property": ["r²SCAN single point, 2 runs (6 atoms): 6 s (64 k-points) and 15 s (300 k-points) on 4 vCPUs (Intel Xeon).", "r²SCAN single point with band energies, 2 runs (6 atoms, 64 k-points): 13 s (bands at 21 k-points) and 20 s (bands at 72 k-points) on 4 vCPUs (Intel Xeon).", "r²SCAN+SOC single point with band energies (6 atoms, 64 k-points, with a search for the band edges over many further k-points): 12 s on 16 vCPUs (AMD EPYC).", "Together these used 6.8 vCPU-minutes."]}}